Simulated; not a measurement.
{"material": "amorphous HfO₂ on monolayer MoTe₂", "family": "amorphous insulators on monolayer channels", "design": {"channel": "MoTe2", "host": "Hf", "guest": null, "share": 0.3, "nitrogen": 0}, "what": "one periodic stack of amorphous HfO₂ and monolayer MoTe₂, with two interfaces", "formula": "Hf45Mo12H8O94Te24", "method": "A stack is periodic, with one perfect trigonal prismatic sheet of 12 formula units between the two faces of a film of the insulator. The film was melted and quenched alone by the learned potential PET-MAD, with every mass set to 25 u, and four hydrogens on each face, which extra anions balance (two H₂O in an oxide). Restraints kept it within 21 Å, the anions apart, and each hydrogen on an anion near its face. That potential, with D3's dispersion, laid the sheet on the film and set the stack's height. Then r²SCAN+rVV10 relaxed its atoms for up to about eight steps at Γ, and r²SCAN at one other k-point lined up the sheet and the film's middle by the potentials at their atoms. The insulator's edges are medians over 6 cells of the glass alone, which PET-MAD quenched and r²SCAN relaxed. They are from PBE0 with 1/ε∞ of exact exchange, in one snapshot of PET-MAD's zero-point and 300 K vibrations. The sheet is cut from the 2H crystal, as r²SCAN+rVV10 relaxes that. Its edges are the free sheet's in HSE06, each moved as spin–orbit coupling moves r²SCAN's. The code is our DFT code, but for the crystal, the spin–orbit shifts and the glass's ε∞, which are VASP's.", "check_against_measurements": {"summary": "This method failed its check, against 20 barriers for holes by photoemission on MoS₂ and WS₂ of one or more layers. A change of insulator was 1.31 eV off (root mean square), where 0.5 was allowed and predicting no change gives 1.28. The values were 1.0 eV off, and the worst, one each of TiO₂ and ZnO, 2.5 eV. Three changes of channel on silica were 0.95 eV off, against 0.57. Six conduction edges by internal photoemission were from 0.4 eV too low to 1.4 eV too high. These figures are from before hydrogen was tethered to the anions in the melt. The channel's gap, which the barrier for electrons subtracts, is unchecked, as are the density, the permittivity and the bonds.", "properties": {}}, "caveats": ["The barriers rest on the dipoles of the film's faces, which the potential and the assumed amount of hydrogen set, and the standard errors leave that out. The potential feels no long-range field, and nothing keeps a film unpolarised. So a stack's barriers are for the film's middle, between faces whose own can differ by 2 eV. An insulator that is grown on a sheet may meet it quite differently, and its screening of the sheet's gap isn't included.", "A stack has a gap if r²SCAN gives it over 0.3 eV at its one k-point. The others are averaged in, and the mean is unsound if they are the majority.", "By our own rule, a cell is partly crystallised if its cations' strongest Bragg peak is over half a perfect crystal's. Glassy ones have 0.15 to 0.4 of it, and some lie between.", "The hybrid's gaps of these glasses can miss those of real films by about 2 eV either way. Silica's is 9.9 eV against a measured 8.9 (Afanas'ev and Stesmans, 2000).", "The quick quench leaves defects in some films, such as molecules of water, or silicon with under four anions."], "this_stack": {"electron_barrier_ev": 2.011, "hole_barrier_ev": 2.85, "r2scan_gap_at_one_k_point_ev": 1.516}, "mean_of_all_stacks": {"electron_barrier_ev": 1.716, "hole_barrier_ev": 3.143, "percent_with_a_gap": 100.0}, "partly_crystallised": false, "strongest_bragg_peak_of_the_cations": 0.308, "closest_pair_across_without_hydrogen": {"atoms": "Te–O", "angstrom": 3.27}, "hydrogens_on_no_anion": 0, "quench_ps": 14.4, "structure_from_learned_potential": {"lattice_angstrom": [[12.271, 0.0, 0.0], [-6.135, 10.627, 0.0], [0.0, 0.0, 22.88]], "sites_fractional": [["Mo", 0.1727, 0.6729, 0.0651], ["Te", 0.8394, 0.3403, 0.9857], ["Te", 0.8391, 0.3391, 0.1434], ["Mo", 0.3388, 0.0057, 0.0654], ["Te", 0.0055, 0.6739, 0.9871], ["Te", 0.0063, 0.6725, 0.1441], ["Mo", 0.1725, 0.1718, 0.0646], ["Te", 0.8414, 0.842, 0.9885], ["Te", 0.8386, 0.8394, 0.1448], ["Mo", 0.3383, 0.5056, 0.0632], ["Te", 0.0052, 0.1724, 0.9865], ["Te", 0.0069, 0.1742, 0.1424], ["Mo", 0.5059, 0.841, 0.0638], ["Te", 0.1717, 0.5066, 0.9856], ["Te", 0.1731, 0.5061, 0.1433], ["Mo", 0.5067, 0.339, 0.0646], ["Te", 0.1715, 0.0043, 0.9868], ["Te", 0.1734, 0.0072, 0.1446], ["Mo", 0.6738, 0.6725, 0.0649], ["Te", 0.339, 0.3379, 0.986], ["Te", 0.3399, 0.3399, 0.1417], ["Mo", 0.8383, 0.0065, 0.0659], ["Te", 0.5078, 0.6731, 0.9854], ["Te", 0.5051, 0.6738, 0.14], ["Mo", 0.6731, 0.1731, 0.0645], ["Te", 0.3383, 0.8394, 0.9859], ["Te", 0.3393, 0.839, 0.1439], ["Mo", 0.8393, 0.5062, 0.0652], ["Te", 0.5054, 0.1713, 0.9864], ["Te", 0.5063, 0.1722, 0.1431], ["Mo", 0.0067, 0.8404, 0.0667], ["Te", 0.6726, 0.5054, 0.9861], ["Te", 0.6722, 0.505, 0.1439], ["Mo", 0.0063, 0.3408, 0.0644], ["Te", 0.6738, 0.0067, 0.986], ["Te", 0.67, 0.0056, 0.1434], ["Hf", 0.1055, 0.6408, 0.624], ["O", 0.6022, 0.1939, 0.7359], ["O", 0.5709, 0.5919, 0.3826], ["O", 0.0431, 0.2363, 0.7005], ["O", 0.8437, 0.2612, 0.7069], ["O", 0.8463, 0.2507, 0.3773], ["O", 0.6706, 0.2347, 0.2818], ["Hf", 0.0252, 0.6161, 0.3556], ["O", 0.4592, 0.4667, 0.8518], ["O", 0.48, 0.3403, 0.7526], ["Hf", 0.7868, 0.9129, 0.4547], ["O", 0.847, 0.1982, 0.8159], ["Hf", 0.7673, 0.6424, 0.3867], ["O", 0.5884, 0.8229, 0.4468], ["O", 0.4159, 0.6454, 0.7098], ["O", 0.9512, 0.2995, 0.4925], ["O", 0.1062, 0.0861, 0.403], ["O", 0.9482, 0.5891, 0.5577], ["O", 0.9946, 0.9198, 0.2951], ["O", 0.0434, 0.6723, 0.4602], ["O", 0.5852, 0.3671, 0.5875], ["O", 0.3209, 0.0042, 0.529], ["Hf", 0.3276, 0.5286, 0.6392], ["O", 0.403, 0.7028, 0.3593], ["Hf", 0.6593, 0.3273, 0.4387], ["O", 0.0735, 0.4841, 0.5726], ["O", 0.0406, 0.8891, 0.8287], ["Hf", 0.2362, 0.8304, 0.4769], ["O", 0.2505, 0.5089, 0.804], ["O", 0.1157, 0.0883, 0.5941], ["O", 0.5822, 0.146, 0.3867], ["Hf", 0.8666, 0.969, 0.3022], ["O", 0.754, 0.8672, 0.5444], ["O", 0.8323, 0.7687, 0.4616], ["Hf", 0.9358, 0.7266, 0.5126], ["Hf", 0.9637, 0.2101, 0.423], ["O", 0.372, 0.9128, 0.412], ["O", 0.6335, 0.2675, 0.8433], ["O", 0.4266, 0.9896, 0.2878], ["O", 0.2787, 0.2009, 0.508], ["O", 0.1754, 0.8171, 0.3414], ["O", 0.872, 0.4809, 0.7832], ["O", 0.7037, 0.5558, 0.3013], ["O", 0.9045, 0.1793, 0.5981], ["O", 0.2508, 0.9476, 0.6527], ["O", 0.3294, 0.159, 0.8566], ["Hf", 0.345, 0.8304, 0.3343], ["O", 0.1611, 0.5209, 0.6806], ["Hf", 0.5549, 0.995, 0.4476], ["O", 0.5846, 0.3446, 0.3596], ["Hf", 0.1168, 0.0519, 0.5016], ["Hf", 0.9971, 0.3445, 0.6441], ["Hf", 0.997, 0.4906, 0.4956], ["O", 0.7795, 0.6383, 0.5726], ["O", 0.5042, 0.3085, 0.4765], ["O", 0.7157, 0.4874, 0.6777], ["Hf", 0.4265, 0.1965, 0.5494], ["O", 0.0168, 0.7347, 0.6617], ["Hf", 0.8843, 0.5924, 0.7189], ["O", 0.0498, 0.4892, 0.4099], ["Hf", 0.4928, 0.4686, 0.4524], ["O", 0.1919, 0.6297, 0.3263], ["Hf", 0.8906, 0.1272, 0.7499], ["Hf", 0.259, 0.6369, 0.7513], ["O", 0.0625, 0.1622, 0.2917], ["O", 0.8552, 0.0439, 0.3779], ["O", 0.7565, 0.2857, 0.6066], ["Hf", 0.6495, 0.687, 0.5822], ["O", 0.3069, 0.3812, 0.2874], ["Hf", 0.7712, 0.2969, 0.7862], ["Hf", 0.1593, 0.0693, 0.7955], ["O", 0.1454, 0.0677, 0.7095], ["O", 0.4945, 0.1125, 0.6097], ["O", 0.281, 0.7562, 0.6595], ["Hf", 0.776, 0.1961, 0.5339], ["Hf", 0.371, 0.9197, 0.5981], ["O", 0.7311, 0.0225, 0.6981], ["O", 0.6057, 0.1622, 0.4952], ["O", 0.164, 0.7328, 0.7611], ["Hf", 0.776, 0.4601, 0.5962], ["O", 0.8222, 0.4822, 0.383], ["Hf", 0.4803, 0.2055, 0.7972], ["O", 0.6907, 0.8668, 0.2745], ["O", 0.3186, 0.036, 0.7733], ["O", 0.3814, 0.6493, 0.5752], ["O", 0.9351, 0.5267, 0.2831], ["O", 0.5472, 0.6149, 0.5117], ["Hf", 0.6451, 0.1298, 0.6597], ["O", 0.4846, 0.3041, 0.2622], ["Hf", 0.3071, 0.8907, 0.7273], ["O", 0.6829, 0.5159, 0.4526], ["Hf", 0.5594, 0.8333, 0.7177], ["O", 0.9581, 0.025, 0.7917], ["O", 0.8329, 0.1159, 0.2659], ["Hf", 0.1029, 0.9281, 0.3601], ["O", 0.4888, 0.9493, 0.6779], ["Hf", 0.4703, 0.1642, 0.3146], ["O", 0.282, 0.1015, 0.3332], ["O", 0.6687, 0.0405, 0.587], ["Hf", 0.587, 0.7668, 0.3431], ["O", 0.4082, 0.8164, 0.77], ["O", 0.7685, 0.8172, 0.3694], ["Hf", 0.7559, 0.4251, 0.3015], ["Hf", 0.2152, 0.2303, 0.3506], ["O", 0.8029, 0.3875, 0.5036], ["O", 0.906, 0.933, 0.6587], ["Hf", 0.333, 0.4097, 0.7891], ["O", 0.3316, 0.3916, 0.699], ["Hf", 0.7131, 0.1235, 0.3298], ["O", 0.6371, 0.8057, 0.6431], ["O", 0.3541, 0.5242, 0.4492], ["O", 0.7555, 0.7166, 0.867], ["O", 0.1245, 0.9083, 0.4522], ["O", 0.3623, 0.2466, 0.6256], ["O", 0.4358, 0.874, 0.5151], ["Hf", 0.2309, 0.5375, 0.391], ["Hf", 0.1891, 0.2229, 0.6534], ["Hf", 0.5025, 0.448, 0.311], ["O", 0.6826, 0.8403, 0.7759], ["O", 0.18, 0.361, 0.611], ["O", 0.1965, 0.2437, 0.8069], ["Hf", 0.4259, 0.6939, 0.4931], ["O", 0.1979, 0.7688, 0.5593], ["O", 0.386, 0.3585, 0.3822], ["O", 0.959, 0.0654, 0.4843], ["O", 0.5184, 0.6178, 0.2795], ["O", 0.5877, 0.9451, 0.3589], ["Hf", 0.7954, 0.9819, 0.6153], ["Hf", 0.833, 0.8319, 0.7998], ["O", 0.1372, 0.3313, 0.3899], ["O", 0.7441, 0.0625, 0.4692], ["Hf", 0.5108, 0.3932, 0.6652], ["O", 0.2577, 0.6671, 0.4576], ["O", 0.0308, 0.8797, 0.5564], ["O", 0.9334, 0.4918, 0.658], ["O", 0.8464, 0.7207, 0.7461], ["O", 0.9508, 0.7347, 0.3669], ["Hf", 0.0623, 0.9231, 0.6442], ["O", 0.5099, 0.5413, 0.6303], ["H", 0.5384, 0.6478, 0.2398], ["H", 0.9118, 0.1947, 0.2665], ["H", 0.2848, 0.3866, 0.2476], ["H", 0.0827, 0.178, 0.2507], ["H", 0.5453, 0.5332, 0.856], ["H", 0.7929, 0.6702, 0.8827], ["H", 0.3332, 0.2227, 0.8828], ["H", 0.0683, 0.828, 0.8308]]}, "structure_after_r2scan": {"lattice_angstrom": [[12.271, 0.0, 0.0], [-6.135, 10.627, 0.0], [0.0, 0.0, 22.88]], "sites_fractional": [["Mo", 0.1602, 0.7235, 0.0649], ["Te", 0.826, 0.3919, 0.9865], ["Te", 0.8245, 0.3898, 0.145], ["Mo", 0.3241, 0.0554, 0.0652], ["Te", 0.9913, 0.7234, 0.9877], ["Te", 0.994, 0.7244, 0.1445], ["Mo", 0.1606, 0.2244, 0.0659], ["Te", 0.8262, 0.8925, 0.9878], ["Te", 0.8298, 0.8938, 0.1452], ["Mo", 0.3245, 0.5561, 0.0652], ["Te", 0.9926, 0.2252, 0.9877], ["Te", 0.9935, 0.2271, 0.1428], ["Mo", 0.4923, 0.8925, 0.0646], ["Te", 0.1596, 0.5574, 0.9858], ["Te", 0.1601, 0.5589, 0.1447], ["Mo", 0.4903, 0.3894, 0.0671], ["Te", 0.1579, 0.0573, 0.9868], ["Te", 0.1602, 0.0575, 0.1447], ["Mo", 0.661, 0.726, 0.0669], ["Te", 0.3254, 0.3891, 0.9869], ["Te", 0.3246, 0.3912, 0.1453], ["Mo", 0.8246, 0.0575, 0.0663], ["Te", 0.494, 0.7241, 0.9872], ["Te", 0.4906, 0.7258, 0.1432], ["Mo", 0.6613, 0.2234, 0.0654], ["Te", 0.3253, 0.8908, 0.9856], ["Te", 0.325, 0.8895, 0.1438], ["Mo", 0.8252, 0.5562, 0.0666], ["Te", 0.4934, 0.2245, 0.9882], ["Te", 0.4929, 0.2208, 0.1436], ["Mo", 0.9933, 0.892, 0.0659], ["Te", 0.6568, 0.5557, 0.9894], ["Te", 0.6587, 0.5565, 0.1448], ["Mo", 0.9931, 0.3946, 0.0656], ["Te", 0.6605, 0.0579, 0.9858], ["Te", 0.6572, 0.0558, 0.1447], ["Hf", 0.107, 0.6283, 0.6209], ["O", 0.606, 0.1819, 0.7328], ["O", 0.5687, 0.5762, 0.3832], ["O", 0.0457, 0.2225, 0.7015], ["O", 0.8475, 0.2466, 0.7055], ["O", 0.8393, 0.2229, 0.3712], ["O", 0.6612, 0.2234, 0.277], ["Hf", 0.031, 0.5997, 0.3588], ["O", 0.4754, 0.4779, 0.8469], ["O", 0.4848, 0.3294, 0.7526], ["Hf", 0.7922, 0.8967, 0.4543], ["O", 0.8434, 0.1747, 0.8133], ["Hf", 0.7688, 0.6279, 0.386], ["O", 0.5932, 0.8107, 0.4454], ["O", 0.4201, 0.6364, 0.7067], ["O", 0.9518, 0.2847, 0.4913], ["O", 0.117, 0.0723, 0.4062], ["O", 0.9511, 0.5754, 0.5559], ["O", 0.0033, 0.9109, 0.298], ["O", 0.0391, 0.6488, 0.4567], ["O", 0.5879, 0.3537, 0.5877], ["O", 0.3197, 0.9923, 0.5262], ["Hf", 0.3301, 0.5159, 0.6373], ["O", 0.4077, 0.6886, 0.3565], ["Hf", 0.6604, 0.3121, 0.4366], ["O", 0.0737, 0.4675, 0.5712], ["O", 0.047, 0.8787, 0.8293], ["Hf", 0.2359, 0.8131, 0.47], ["O", 0.2553, 0.4979, 0.8018], ["O", 0.1219, 0.0773, 0.5967], ["O", 0.5849, 0.134, 0.3845], ["Hf", 0.8709, 0.9547, 0.3005], ["O", 0.7571, 0.8523, 0.5436], ["O", 0.8337, 0.7501, 0.4612], ["Hf", 0.9457, 0.7179, 0.5121], ["Hf", 0.9576, 0.1915, 0.4218], ["O", 0.3866, 0.9097, 0.4135], ["O", 0.6367, 0.2489, 0.8413], ["O", 0.4285, 0.9759, 0.2901], ["O", 0.2812, 0.1943, 0.5107], ["O", 0.1828, 0.7992, 0.364], ["O", 0.8735, 0.4642, 0.7811], ["O", 0.702, 0.5364, 0.3009], ["O", 0.9079, 0.1669, 0.5973], ["O", 0.2509, 0.9352, 0.6509], ["O", 0.3378, 0.1465, 0.8563], ["Hf", 0.3508, 0.8173, 0.3377], ["O", 0.1654, 0.5102, 0.6788], ["Hf", 0.5637, 0.9829, 0.4475], ["O", 0.5833, 0.3291, 0.3551], ["Hf", 0.1199, 0.0401, 0.5055], ["Hf", 0.0008, 0.3306, 0.6444], ["Hf", 0.9993, 0.4739, 0.4939], ["O", 0.7807, 0.6235, 0.5705], ["O", 0.5074, 0.2923, 0.4767], ["O", 0.7209, 0.4796, 0.6769], ["Hf", 0.4264, 0.1839, 0.5496], ["O", 0.0177, 0.7212, 0.6594], ["Hf", 0.8895, 0.5806, 0.7185], ["O", 0.0567, 0.4675, 0.4081], ["Hf", 0.4916, 0.4521, 0.4539], ["O", 0.1962, 0.6196, 0.3245], ["Hf", 0.8892, 0.1053, 0.7477], ["Hf", 0.2642, 0.6254, 0.7495], ["O", 0.084, 0.1603, 0.2862], ["O", 0.8717, 0.0225, 0.3791], ["O", 0.7591, 0.2735, 0.6054], ["Hf", 0.652, 0.6729, 0.5803], ["O", 0.3066, 0.4265, 0.3131], ["Hf", 0.7743, 0.2797, 0.7842], ["Hf", 0.1671, 0.0603, 0.7974], ["O", 0.1514, 0.0566, 0.7114], ["O", 0.4955, 0.0969, 0.6067], ["O", 0.2829, 0.7455, 0.6546], ["Hf", 0.7799, 0.1846, 0.5329], ["Hf", 0.37, 0.9054, 0.5937], ["O", 0.7295, 0.0106, 0.6939], ["O", 0.6121, 0.1482, 0.4927], ["O", 0.1675, 0.7206, 0.757], ["Hf", 0.7793, 0.4487, 0.5953], ["O", 0.8226, 0.4598, 0.3833], ["Hf", 0.4855, 0.1919, 0.7952], ["O", 0.6939, 0.8529, 0.2739], ["O", 0.3235, 0.0229, 0.7718], ["O", 0.3756, 0.6305, 0.5713], ["O", 0.9414, 0.5168, 0.2844], ["O", 0.5476, 0.6022, 0.5103], ["Hf", 0.6459, 0.1163, 0.6568], ["O", 0.417, 0.2706, 0.2739], ["Hf", 0.312, 0.8794, 0.7244], ["O", 0.6805, 0.4976, 0.4498], ["Hf", 0.5655, 0.8243, 0.7158], ["O", 0.9695, 0.0187, 0.7929], ["O", 0.8397, 0.1023, 0.2678], ["Hf", 0.1022, 0.9113, 0.3657], ["O", 0.4908, 0.9348, 0.6747], ["Hf", 0.4604, 0.1475, 0.3169], ["O", 0.2775, 0.0684, 0.341], ["O", 0.6725, 0.0274, 0.5841], ["Hf", 0.5899, 0.7525, 0.3417], ["O", 0.4136, 0.8059, 0.7676], ["O", 0.7689, 0.7973, 0.3677], ["Hf", 0.7636, 0.413, 0.3009], ["Hf", 0.2204, 0.2129, 0.3513], ["O", 0.8045, 0.3737, 0.5017], ["O", 0.9111, 0.9325, 0.6632], ["Hf", 0.3429, 0.4026, 0.7886], ["O", 0.3371, 0.3821, 0.699], ["Hf", 0.7007, 0.1061, 0.3219], ["O", 0.6412, 0.7914, 0.6419], ["O", 0.3531, 0.5095, 0.4464], ["O", 0.763, 0.7166, 0.8681], ["O", 0.1077, 0.8816, 0.4586], ["O", 0.3669, 0.2336, 0.6275], ["O", 0.4407, 0.8609, 0.5145], ["Hf", 0.2363, 0.5121, 0.3827], ["Hf", 0.1945, 0.2115, 0.6565], ["Hf", 0.5002, 0.4368, 0.3144], ["O", 0.7002, 0.8448, 0.7723], ["O", 0.1832, 0.3464, 0.6117], ["O", 0.2092, 0.2362, 0.8082], ["Hf", 0.4251, 0.6801, 0.49], ["O", 0.1943, 0.7545, 0.5537], ["O", 0.3871, 0.337, 0.3864], ["O", 0.9625, 0.0482, 0.4861], ["O", 0.5276, 0.6056, 0.274], ["O", 0.5893, 0.9301, 0.3568], ["Hf", 0.7981, 0.9691, 0.6137], ["Hf", 0.8443, 0.8264, 0.7999], ["O", 0.1333, 0.302, 0.392], ["O", 0.755, 0.0515, 0.4673], ["Hf", 0.5154, 0.3824, 0.6648], ["O", 0.2643, 0.6598, 0.451], ["O", 0.0232, 0.8671, 0.5605], ["O", 0.9368, 0.4799, 0.6571], ["O", 0.8572, 0.7126, 0.7472], ["O", 0.9503, 0.7147, 0.3642], ["Hf", 0.064, 0.9115, 0.6464], ["O", 0.5107, 0.527, 0.6276], ["H", 0.5934, 0.645, 0.245], ["H", 0.9208, 0.1791, 0.2682], ["H", 0.2903, 0.446, 0.2742], ["H", 0.1093, 0.1588, 0.2464], ["H", 0.5606, 0.5415, 0.8549], ["H", 0.7913, 0.6626, 0.8843], ["H", 0.3417, 0.2096, 0.8828], ["H", 0.0725, 0.8162, 0.833]]}, "definitions": "The barrier for holes is the channel's valence edge less the insulator's, and that for electrons is the insulator's conduction edge less the channel's. By our own rule, the glass's valence edge passes over one filled level for every 20 anions, which in oxides usually puts it 0.2 to 0.7 eV under the highest, and with nitrogen can put it further. Its conduction edge passes over up to as many empty levels that are spread over fewer than ten atoms.", "run_times": ["r²SCAN and HSE06 on the channel in our DFT code, 2 runs (3 to 12 atoms): 17 to 235 s each on 16 vCPUs (AMD EPYC, Intel Xeon).", "melt, quench and vibrations of the glass with PET-MAD, 6 runs (99 atoms): 858 to 1,550 s each on 4 vCPUs (AMD EPYC, Intel Xeon).", "r²SCAN relaxation of the glass in our DFT code, 6 runs (99 atoms): 121 to 575 s each on 16 vCPUs (AMD EPYC, Intel Xeon).", "levels of the glass in our DFT code, once with HSE06 and twice with dielectric-dependent PBE0, 6 runs (99 atoms): 457 to 883 s each on 16 vCPUs (AMD EPYC, Intel Xeon).", "melt and quench of the film with PET-MAD, 16 runs (147 atoms): 1,958 to 2,576 s each on 4 vCPUs (AMD EPYC).", "relaxation of the sheet on the film with PET-MAD and D3, 16 runs (183 atoms): 486 to 861 s each on 4 vCPUs (AMD EPYC).", "r²SCAN+rVV10 relaxation of the stack in our DFT code, 16 runs (183 atoms): 149 to 481 s each on 16 vCPUs (AMD EPYC, Intel Xeon)."]}